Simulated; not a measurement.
{"formula": "PmCuPBr", "space_group": "R-3m", "property": "effective masses", "method": {"name": "r²SCAN+rVV10 without spin–orbit coupling or phonons, as the bare bands' conductivity masses, averaged over each edge's carriers at 300 K", "program": "Our DFT code and BoltzTraP2 26.3.1", "known_error": "We have no test with 4f electrons in the core, and in our tests against HSE06 with spin–orbit coupling, r²SCAN's mean masses were 8% off for the electrons of 12 semiconductors and 13% off for the holes of nine, which were mostly too light."}, "notes": ["A carrier's mass is the harmonic mean over directions.", "The distance to the next band is the least at one k-point, among the states within 0.1 eV of the edge.", "Real 4f levels, which are left out, can lie within the gap, and then take the place of a band edge.", "Spin–orbit coupling splits a degenerate valence top, and can make the holes' density-of-states mass lighter.", "Coordinates of k are in the reciprocal axes of the conventional cell.", "The remaining notes are on the crystal's structure and ground state.", "Pm is calculated as trivalent, with its 4f electrons held in the core, so their moment and levels are left out. Its PAW file is pslibrary's, regenerated with an added f projector that was set by agreement with VASP.", "r²SCAN+rVV10 puts Cu's and Ag's filled d levels too high, so such a compound's gap is typically 0.6 to 1.1 eV too narrow, and can close."], "structure": {"cell": {"a": 4.019, "c": 39.203}, "sites": [["Pm", "6c", 0, 0, 0.0782], ["Cu", "6c", 0, 0, 0.3107], ["P", "6c", 0, 0, 0.3714], ["Br", "6c", 0, 0, 0.2066]], "relaxed_in": "r²SCAN+rVV10", "starting_structure": "a calculated one from the Alexandria database"}, "values": {"electron_mass_mₑ": 0.73, "electron_masses_by_direction_mₑ": {"in the ab plane": 0.59, "along c": 1.4}, "electron_density_of_states_mass_mₑ": 1.7, "effective_density_of_conduction_states_at_300_K_per_cm3": 5.7e+19, "conduction_bottom_at": "zone-boundary point k = (0.5, 0, 0.5)", "distance_to_the_next_conduction_band_eV": 0.79, "hole_mass_mₑ": 2.0, "hole_masses_by_direction_mₑ": {"in the ab plane": 1.4, "along c": 10}, "hole_density_of_states_mass_mₑ": 3.6, "effective_density_of_valence_states_at_300_K_per_cm3": 1.7e+20, "valence_top_at": "Γ", "distance_to_the_next_valence_band_eV": 0.0}, "ground_state": {"method": "r²SCAN+rVV10", "program": "our DFT code", "energy_above_hull_meV_per_atom": 3, "magnetic_order_without_4f_moments": "none"}, "notes_on_the_results": {"notes": ["Two bands meet at the valence top, to within 5 meV.", "The remaining notes are on the crystal's structure and ground state.", "Going by its neighbours Nd and Sm, Pm is probably divalent in salts such as its diiodide, but is held trivalent here. So this crystal may really lie above a mixture that holds Pm²⁺."]}, "run_times": {"this_property": ["Our DFT code, r²SCAN+rVV10 single point with band energies, 2 runs (8 atoms, 128 k-points): 11 s (bands at 48 k-points) and 11 s (bands at 76 k-points) on 4 vCPUs.", "Our DFT code, r²SCAN+rVV10 single point with band energies, 4 runs (8 atoms, 128 k-points): from 7 s (bands at 197 k-points) to 13 s (bands at 320 k-points) on 16 vCPUs (Intel Xeon), summing to 40 s.", "BoltzTraP2, band interpolation and Boltzmann transport (8 atoms, 6 bands, 534 irreducible k-points): 24 s on 4 vCPUs (AMD EPYC).", "Together these used 14 vCPU-minutes."]}}